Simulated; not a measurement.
{"formula": "Ca2HfO4", "space_group": "Pbam", "property": "point defect", "of": {"defect": "O vacancy", "site": ["O", "4g", 0.2278, 0.0444, 0]}, "method": {"name": "DD-RSH-CAM supercell at one k-point, with the atoms held where r²SCAN left them after a search in PBEsol, and corrected for its size", "program": "VASP 6.6.1, with our DFT code for the band gap and the permittivities, and pydefect 0.10.1 for the correction", "known_error": "Seven anion vacancies' levels were 0.2 eV from measured ones on average."}, "notes": ["VASP then ran DD-RSH-CAM on three of the defect's structures and on the perfect cell, with the atoms held. Those are the states that were stable in r²SCAN or might become so, and the hybrid hasn't tested any other charge. The valence-band top is the perfect cell's highest level, moved by r²SCAN's step from its k-point to the true top, and the gap of 7.0 eV is DD-RSH-CAM's by our DFT code. These values leave out spin–orbit coupling, which hardly changes the ground state's gap. DD-RSH-CAM's share of exact exchange falls from 100% at short range to 27% at long range, which is the inverse of the crystal's electronic permittivity, and is half way between at 0.3 Å. Where a band edge is made of d levels whose shell isn't full, DD-RSH-CAM's gap can be far too wide: by 1 to 3 eV in the monoxides from MnO to NiO (Liu et al., 2020, J. Phys.: Condens. Matter 32, 015502). In our tests it is 0.7 eV too wide in TiO₂, whose shell is empty, and in LiCoO₂, whose cobalt has no moment, it is 6.5 eV where HSE06 gives 4.2.", "The remaining notes are on the crystal's structure and ground state.", "The gap in r²SCAN is typically 20 to 30% too narrow, by our tests."], "caution": "Some of these results are doubtful; see the notes after them.", "values": {"host_band_gap_eV": 6.99, "stable_charges": [2, 1, 0], "further_charges_may_be_stable": true, "transition_levels": [{"charges": "+2/+1", "above_valence_band_eV": 4.19, "below_conduction_band_eV": 2.81}, {"charges": "+1/0", "above_valence_band_eV": 5.08, "below_conduction_band_eV": 1.91}]}, "structure": {"cell": {"a": 5.709, "b": 9.847, "c": 3.263}, "sites": [["Ca", "4g", 0.0668, 0.3195, 0], ["Hf", "2b", 0, 0, 0.5], ["O", "4g", 0.2278, 0.0444, 0], ["O", "4h", 0.1378, 0.8065, 0.5]], "relaxed_in": "r²SCAN", "starting_structure": "a calculated one from the Materials Project"}, "ground_state": {"method": "r²SCAN", "program": "our DFT code", "energy_above_hull_meV_per_atom": 3, "magnetic_order": "none"}, "notes_on_the_results": {"notes": ["Charges from +2 to 0 were calculated, in a supercell of 84 atoms whose images lie 11.3 Å apart. There, at one mean-value k-point, away from Γ, VASP relaxed seven defect structures with PBEsol, and then, with r²SCAN, the best at each charge that the defect held. A relaxation stops, often at its first step in the second functional, once it is predicted to gain under 4 meV more in the first or 8 meV in the second, and that gain is counted. One that runs out of steps may have up to 50 meV left. The size correction (after Kumagai and Oba) uses a static permittivity of 12 to 23 by axis. Of two sites it is on the one that is lowest at a charge of +2, by 0.18 eV in PBEsol. Its other charges were started only there, and on another site its levels may differ.", "As the Fermi level rises through the gap, the defect's charge goes from +2 to +1, then 0. (+2/+1) lies 4.19 eV above the valence-band top and 2.81 eV below the conduction-band bottom. (+1/0) lies 5.08 eV above the valence-band top and 1.91 eV below the conduction-band bottom. No negative state was found to be stable in the gap.", "Counting from the valence-band top, the study from r²SCAN's energies, in HSE06's gap of 5.5 eV, has (+2/+1) at 3.11 eV; (+1/0) at 4.04 eV. That puts (+2/+1) 2.36 eV and (+1/0) 1.42 eV below HSE06's conduction-band bottom.", "At a charge of +2, its 2 nearest Hf (at first 2.13 Å away) move about 0.3 Å outwards, and its 2 nearest Ca (at first 2.35 to 2.51 Å away) move about 0.25 Å outwards. At a charge of +1, with one unpaired electron and 47% of the atoms' spin on two Hf, its 2 nearest Hf (at first 2.13 Å away) move about 0.15 Å outwards, and its 2 nearest Ca (at first 2.35 to 2.51 Å away) move about 0.1 Å outwards. At a charge of 0, its 2 nearest Hf (at first 2.13 Å away) move about 0.05 Å outwards, and its 2 nearest Ca (at first 2.35 to 2.51 Å away) move by under 0.05 Å on average.", "No run was made at a negative charge, since the search stops where PBEsol shows no level of the defect's own for more electrons, so such a state isn't ruled out.", "The remaining notes are on the crystal's structure and ground state.", "Learned potentials relaxed some other structures of this formula and put them higher, and DFT didn't calculate them, so one may still be lower."]}, "run_times": {"this_property": ["Our DFT code, r²SCAN DFPT permittivity and Born charges with their ground state (14 atoms, 60 k-points, further k-points of its own for the field's response): 16 s on 16 vCPUs (AMD EPYC).", "Our DFT code, RPA@r²SCAN dielectric matrix at one q-point with its ground state (14 atoms, 4 k-points, 765 empty bands, 150 eV screening cutoff): 14 s on 16 vCPUs (Intel Xeon).", "Our DFT code, DD-RSH-CAM single point (14 atoms, 30 k-points): 35 s on 16 vCPUs (AMD EPYC).", "Our DFT code, DD-RSH-CAM's screened stand-in single point with band energies (14 atoms, 30 k-points, bands at 2 k-points): 51 s on 16 vCPUs (AMD EPYC).", "Our DFT code, r²SCAN single point (14 atoms, 60 k-points): 6 s on 4 vCPUs (AMD EPYC).", "Our DFT code, HSE06 single point with band energies (14 atoms, 30 k-points, bands at 2 k-points): 39 s on 16 vCPUs (AMD EPYC).", "Our DFT code, r²SCAN single point with band energies (14 atoms, 135 k-points, bands at 4 k-points): 11 s on 4 vCPUs (AMD EPYC).", "Our DFT code, r²SCAN DFPT Γ-point phonons, permittivity and Born charges with their ground state (14 atoms, 60 k-points, further k-points of its own for the field's response): 1.9 min on 4 vCPUs (Intel Xeon 6975P-C).", "pydefect, finite-size charge corrections, 9 runs: 2 to 3 s each on 4 vCPUs, summing to 22 s.", "Its runs, timed or not, include those on the perfect crystal, and the semilocal search for the defect's structures."]}}